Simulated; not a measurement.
{"formula": "LaAgIn", "space_group": "P-6m2", "property": "plasma frequency and Fermi velocity", "method": {"name": "r²SCAN", "program": "The DFT code and BoltzTraP2 26.3.1", "known_error": "In our tests on 28 metals, its plasma frequencies missed the measured ones by 13% in the median and were mostly too high, most of all in the magnets Fe and FeSn, at 1.7 and 2.6 times the measured."}, "notes": ["BoltzTraP2 interpolated the bands from 1260 irreducible k-points. The sums over the Fermi surface are at 300 K, without spin–orbit coupling. The plasma frequency is Drude's, unscreened. All electrons are taken to have one mean free path λ, which isn't calculated. Correlations that make electrons heavier are left out.", "These are the figures of the magnetic order that is given, and can change much with that order."], "caution": "The crystal's structure or ground state is in some doubt; see the notes after the results.", "values": {"plasma_frequency_eV": 3.67, "rms_fermi_velocity_1e5_m_per_s": 5.0, "resistivity_times_mean_free_path_1e-16_ohm_m2": 19.7, "lowest_plasma_frequency_eV": 3.0, "highest_plasma_frequency_eV": 4.73, "resistivity_times_mean_free_path_along_best_axis_1e-16_ohm_m2": 11.2, "resistivity_times_mean_free_path_along_worst_axis_1e-16_ohm_m2": 32.0, "spin_polarisation_of_current_percent": 11}, "structure": {"cell": {"a": 4.94, "c": 3.772}, "sites": [["La", "1a", 0, 0, 0], ["Ag", "1d", "1/3", "2/3", 0.5], ["In", "1f", "2/3", "1/3", 0.5]], "relaxed_in": "r²SCAN", "starting_structure": "a calculated one from the Alexandria database"}, "ground_state": {"method": "r²SCAN", "program": "dft", "energy_above_hull_meV_per_atom": 21, "magnetic_order": "ferromagnetic", "kind_of_order_is_decided_in_this_method": false}, "notes_on_the_results": {"notes": ["The plasma frequency is 3.00 eV in the ab plane and 4.73 along c, with a root mean square of 3.67.", "The resistivity times λ is 32.0 × 10⁻¹⁶ Ω m² in the ab plane and 11.2 along c, with a harmonic mean of 19.7.", "The mean plasma frequency is 2.73 eV for the majority spin and 2.45 eV for the minority spin, which add in squares. In these sums the two spins have 0.36 and 0.19 states per eV and atom, with root-mean-square velocities of 4.58 and 5.72 × 10⁵ m/s. With one relaxation time, the current's spin polarisation is 11%, in favour of the majority spin.", "The remaining notes are on the crystal's structure and ground state.", "The crystal lies 21 meV per atom above another structure of this formula, one from Alexandria in space group Imm2.", "The magnetic order is undecided, since the lowest states are too close to rank with confidence. DFT often gives a metal weak moments that the real one lacks, so this one's may not be real."]}, "run_times": {"this_property": ["r²SCAN single point with band energies, 2 runs (3 atoms, 3,528 k-points, spin-polarised): 40 s (bands at 189 k-points) and 42 s (bands at 98 k-points) on 4 vCPUs (AMD EPYC).", "r²SCAN single point with band energies, 5 runs (3 atoms, 3,528 k-points, spin-polarised): from 15 s (bands at 320 k-points) to 25 s (bands at 1,260 k-points) on 16 vCPUs (AMD EPYC), summing to 90 s.", "BoltzTraP2, band interpolation and Boltzmann transport, 4 runs (3 atoms, 8 bands): from 11 s (189 irreducible k-points) to 23 s (1,260 irreducible k-points) on 4 vCPUs (Intel Xeon), summing to 64 s.", "Together these used 34 vCPU-minutes."]}}